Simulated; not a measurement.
{"molecule": "PtOF", "what": "How fluorooxoplatinum ionises, takes up an electron and breaks into ions, in the gas", "formula": "FOPt", "about": "Each species is calculated as one molecule in vacuum, in its lowest form found. Molecules are chosen to fill series, and some have never been made.", "series": ["The ions of MOF, in the gas", "The ions of Pt(O)X, in the gas", "The ions of PtOFₙ, in the gas", "Ions by the loss of O from MOF, in the gas", "Ions by the loss of O from Pt(O)X, in the gas", "Ions by the loss of O from PtOFₙ, in the gas", "Ions by the loss of F from MOF, in the gas", "Ions by the loss of X from Pt(O)X, in the gas"], "method": {"program": "PySCF 2.15.1, with density fitting. Our own code converges most of its orbitals, by direct minimisation, moves the atoms, and does some of its sums in a faster order.", "structures": "Relaxed in ωB97X-D3(BJ) and def2-TZVP (def2-SVP on C and H past 12 atoms), with core potentials beyond Kr, and with diffuse s and p functions for an anion. Differences of its forces gave the harmonic vibrations. Hirshfeld's charges and spins rest on spherical, spin-restricted Hartree–Fock atoms in their ground configurations, with fractional fillings.", "search": "A neutral's shapes, conformers and spins were searched with the learned potential OrbMol-v2, and then with DFT. Each ion was relaxed in its likely spins, first in def2-SVP, from the neutral's structure, from forms that the potential proposed and, with up to 8 atoms, from stretched and bent ones. It's the lowest form that any start reached, even if its bonds changed. Other isomers weren't searched for, and may lie lower.", "energies": "Differences of single points on those structures, with all electrons and scalar relativity (X2C), in x2c-TZVPPall with diffuse s, p and d functions (on H, x2c-TZVPall with a diffuse s). Each electronic state is the lowest found in ωB97X-D3(BJ), and the other methods start from it. Open shells are unrestricted, and so is a singlet where that was found to lower it. The main method is ωB97M-V, whose VV10 term is added after convergence, and B2GP-PLYP is a double hybrid. Each species has the spin that is lowest in ωB97M-V, unless all three other functionals put another lower. PBE0, and r²SCAN more so, tend to spread a hole or an extra electron too widely, which makes such ions too stable. An anion counts only if it holds its electron, in ωB97M-V and at its own structure, since the energy of one that doesn't depends on the basis.", "CCSD(T)": "On BHandHLYP's determinant of the same state, in x2c-QZVPPall with diffuse s to f functions (on H, x2c-TZVPPall with diffuse s and p). The empty orbitals are cut to the natural ones with fillings over about 10⁻⁴, and MP2 adds the rest. The valence is correlated, with the outer core of groups 1 to 12 and the filled d shell of groups 13 and 14. It isn't extrapolated to a complete basis.", "shared_terms": "Every method's value includes the same spin–orbit shift, from two-component X2C with Boettger's screening, in a split-valence basis, with 30% exact and 70% non-collinear Slater exchange, whose spin part is scaled where a transition metal's spin would otherwise change. In tests that scaling itself lowered a state by up to 0.14 eV (2% of an ionisation energy), and which states had it isn't recorded. The shift can also miss much of a degenerate level's lowering, which matters most in small radicals of heavy metals. Adiabatic values and thresholds are for 0 K, with the same unscaled zero-point energies. Vertical ones have none. An affinity is positive where the anion lies below the neutral.", "neutrals_whose_search_was_refined_in_PBE0-D3(BJ)_in_dft": ["PtF"]}, "checks_against_measurements": ["On 24 measured vertical ionisation energies of transition metals' compounds (d⁰ and d¹⁰ halides and oxides, metallocenes and two carbonyls), ωB97M-V is off by a mean of 0.22 eV (2.3%), which passes the limit of 5% that was set beforehand, as do its trends. It had no case like this one, so this counts as unchecked.", "On 23 measured adiabatic ionisation energies of transition metals' compounds (small oxides, carbonyls, Cp compounds and three monofluorides), ωB97M-V is off by a mean of 0.22 eV (2.9%), which passes the limit of 5% that was set beforehand, as do its trends. It had no case like this one, so this counts as unchecked.", "On 36 measured adiabatic electron affinities of transition metals' compounds (mostly oxides and carbonyls, with only two halides), ωB97M-V is off by a mean of 0.20 eV (9.8%), which passes the limit of 12% that was set beforehand, as do its trends. It had no case like this one, so this counts as unchecked.", "On 14 measured vertical detachment energies (two thirds of them of metal halides' closed-shell anions), ωB97M-V is off by a mean of 0.13 eV (2.7%), but that is too few to judge. It gave no value for 1 more. Its mean signed error is -2.0%, and its largest is 0.22 eV. Its differences between related molecules are 17% off, and 5 of the 5 that are clearly not zero have the right sign. The other methods' mean errors are PBE0-D3(BJ) 11.1% on 14, r²SCAN-D4 15.0% on 14, B2GP-PLYP-D3(BJ) 5.4% on 14, CCSD(T) 1.2% on 14.", "On 16 measured thresholds of dissociative ionisation (of halomethanes, three hydrides and three carbonyls), ωB97M-V is off by a mean of 0.25 eV (2.1%), which passes the limit of 3% that was set beforehand, as do its trends. It had no case like this one, so this counts as unchecked.", "Vertical affinities and the other thresholds have no check of their own."], "check_of_the_search": "120 of these molecules, of up to 25 atoms, were drawn at random and calculated again from other starts, with twice the search. Of 63 main-group ones, 59 kept their ionisation energies and adiabatic affinity within 0.05 eV (about 0.5% of an ionisation energy), and in 1 a value changed by over 0.2 eV or only one search found the ion. Of 57 with a transition metal, 54 kept their ionisation energies and adiabatic affinity within 0.05 eV (about 0.5% of an ionisation energy), and in none a value changed by over 0.2 eV or only one search found the ion.", "check_in_a_second_code": "Psi4 1.11 repeated ωB97M-V's single points for 56 small molecules drawn at random, from its own first guess and with no search for the electronic state. Of 99 adiabatic ionisation energies and affinities, 88 agree within 0.02 eV (about 0.2% of an ionisation energy, or 1% of an affinity), and 9 differ by over 0.1 eV. In 8 of those Psi4's total energies are the higher, as they would be if it stopped in a higher state. The median difference is 0.3 meV. ", "doubts": ["Some of these results are doubtful; see the notes after them."], "ionisation": {"vertical_ionisation_energy": {"eV": {"ωB97M-V": 11.17, "PBE0-D3(BJ)": 11.09, "r²SCAN-D4": 10.82, "B2GP-PLYP-D3(BJ)": 11.52, "CCSD(T)": 11.0}, "agreement": "They agree on its sign, and span 0.70 eV (6% of ωB97M-V's).", "of_which_eV": {"spin–orbit": -0.25}}, "adiabatic_ionisation_energy": {"eV": {"ωB97M-V": 11.0, "PBE0-D3(BJ)": 10.92, "r²SCAN-D4": 10.69, "B2GP-PLYP-D3(BJ)": 11.17, "CCSD(T)": 10.84}, "agreement": "They agree on its sign, and span 0.48 eV (4% of ωB97M-V's).", "of_which_eV": {"zero-point": -0.01, "spin–orbit": -0.12}}, "the_ion's_relaxation_from_the_neutral's_structure_in_ωB97M-V_eV": -0.29, "the_orbital_that_is_emptied_in_ωB97M-V": {"percent_on": {"Pt 5d": 55, "F 2p": 28, "O 2p": 16}, "rms_radius_Å": 1.4, "without_that_electron_it_is_a": "triplet"}}, "attachment": {"vertical_electron_affinity": {"eV": {"ωB97M-V": 3.45, "PBE0-D3(BJ)": 3.47, "r²SCAN-D4": 3.61, "B2GP-PLYP-D3(BJ)": 3.71, "CCSD(T)": 3.67}, "agreement": "They agree on its sign, and span 0.26 eV (8% of ωB97M-V's).", "of_which_eV": {"spin–orbit": -0.12}}, "adiabatic_electron_affinity": {"eV": {"ωB97M-V": 3.48, "PBE0-D3(BJ)": 3.48, "r²SCAN-D4": 3.63, "B2GP-PLYP-D3(BJ)": 3.74, "CCSD(T)": 3.7}, "agreement": "They agree on its sign, and span 0.26 eV (7% of ωB97M-V's).", "of_which_eV": {"zero-point": 0.0, "spin–orbit": -0.12}}, "anion's_vertical_detachment_energy": {"eV": {"ωB97M-V": 3.56, "PBE0-D3(BJ)": 3.57, "r²SCAN-D4": 3.71, "B2GP-PLYP-D3(BJ)": 3.83, "CCSD(T)": 3.78}, "agreement": "They agree on its sign, and span 0.27 eV (8% of ωB97M-V's).", "of_which_eV": {"spin–orbit": -0.09}}, "the_ion's_relaxation_from_the_neutral's_structure_in_ωB97M-V_eV": -0.02, "the_extra_electron's_orbital_in_the_relaxed_anion_in_ωB97M-V": {"percent_on": {"Pt 6s": 50, "Pt 5d": 37, "O 2p": 10}, "rms_radius_Å": 1.5, "without_that_electron_it_is_a": "quartet"}}, "breaking": {"a_threshold_is": "The least energy that an electron has to bring, for two parts at rest in their lowest forms. An ion can appear later than that, since no barrier or rate of breaking is calculated, and attachment happens only at the molecule's resonances, which aren't calculated either. A negative threshold means that the step gives out energy. To break a bond into neutrals or an ion pair, an electron usually has to excite the molecule first, which can take several eV more than the energy given. Only the breaks that are listed were calculated, and another, such as one within a ligand or the loss of H2 or HX, may need less.", "breaks": [{"parts": [{"species": "PtF", "name": "platinum monofluoride", "spins": {"PtF": "doublet", "PtF⁺": "triplet", "PtF⁻": "singlet"}, "in_ωB97M-V_eV": {"adiabatic ionisation energy": 9.87, "adiabatic electron affinity": 2.05}}, {"species": "O", "name": "oxygen atom", "spins": {"O": "triplet", "O⁺": "quartet", "O⁻": "doublet"}, "in_ωB97M-V_eV": {"adiabatic ionisation energy": 13.79, "adiabatic electron affinity": 1.47}}], "thresholds": [{"bond dissociation energy at 0 K": "PtOF → PtF + O", "eV": {"ωB97M-V": 4.1, "PBE0-D3(BJ)": 4.39, "r²SCAN-D4": 4.92, "B2GP-PLYP-D3(BJ)": 4.33, "CCSD(T)": 4.35}, "agreement": "They agree on its sign, and span 0.82 eV (20% of ωB97M-V's).", "of_which_eV": {"zero-point": -0.08, "spin–orbit": -0.01}}, {"dissociative ionisation": "e⁻ + PtOF → PtF⁺ + O + 2 e⁻", "eV": {"ωB97M-V": 13.96, "PBE0-D3(BJ)": 14.24, "r²SCAN-D4": 14.71, "B2GP-PLYP-D3(BJ)": 14.28, "CCSD(T)": 14.25}, "agreement": "They agree on its sign, and span 0.75 eV (5% of ωB97M-V's).", "of_which_eV": {"zero-point": -0.07, "spin–orbit": -0.26}, "dissociation_energy_of_PtOF⁺_into_these_in_ωB97M-V_eV": 2.96}, {"dissociative ionisation": "e⁻ + PtOF → PtF + O⁺ + 2 e⁻", "eV": {"ωB97M-V": 17.88, "PBE0-D3(BJ)": 18.22, "r²SCAN-D4": 18.61, "B2GP-PLYP-D3(BJ)": 17.98, "CCSD(T)": 17.85}, "agreement": "They agree on its sign, and span 0.76 eV (4% of ωB97M-V's).", "of_which_eV": {"zero-point": -0.08, "spin–orbit": -0.01}, "dissociation_energy_of_PtOF⁺_into_these_in_ωB97M-V_eV": 6.88}, {"dissociative attachment": "e⁻ + PtOF → PtF⁻ + O", "eV": {"ωB97M-V": 2.04, "PBE0-D3(BJ)": 2.16, "r²SCAN-D4": 2.4, "B2GP-PLYP-D3(BJ)": 1.95, "CCSD(T)": 1.85}, "agreement": "They agree on its sign, and span 0.55 eV (27% of ωB97M-V's).", "of_which_eV": {"zero-point": -0.08, "spin–orbit": 0.03}, "dissociation_energy_of_PtOF⁻_into_these_in_ωB97M-V_eV": 5.52}, {"dissociative attachment": "e⁻ + PtOF → PtF + O⁻", "eV": {"ωB97M-V": 2.63, "PBE0-D3(BJ)": 3.02, "r²SCAN-D4": 3.43, "B2GP-PLYP-D3(BJ)": 2.96, "CCSD(T)": 2.96}, "agreement": "They agree on its sign, and span 0.80 eV (30% of ωB97M-V's).", "of_which_eV": {"zero-point": -0.08, "spin–orbit": -0.01}, "dissociation_energy_of_PtOF⁻_into_these_in_ωB97M-V_eV": 6.1}, {"ion pair": "e⁻ + PtOF → PtF⁺ + O⁻ + e⁻", "eV": {"ωB97M-V": 12.49, "PBE0-D3(BJ)": 12.87, "r²SCAN-D4": 13.22, "B2GP-PLYP-D3(BJ)": 12.91, "CCSD(T)": 12.86}, "agreement": "They agree on its sign, and span 0.73 eV (6% of ωB97M-V's).", "of_which_eV": {"zero-point": -0.07, "spin–orbit": -0.26}}]}, {"parts": [{"species": "PtO", "name": "platinum monoxide", "spins": {"PtO": "triplet", "PtO⁺": "quartet", "PtO⁻": "doublet"}, "in_ωB97M-V_eV": {"adiabatic ionisation energy": 9.63, "adiabatic electron affinity": 2.1}}, {"species": "F", "name": "fluorine atom", "spins": {"F": "doublet", "F⁺": "triplet", "F⁻": "singlet"}, "in_ωB97M-V_eV": {"adiabatic ionisation energy": 17.43, "adiabatic electron affinity": 3.34}}], "thresholds": [{"bond dissociation energy at 0 K": "PtOF → PtO + F", "eV": {"ωB97M-V": 4.03, "PBE0-D3(BJ)": 3.9, "r²SCAN-D4": 3.91, "B2GP-PLYP-D3(BJ)": 3.68, "CCSD(T)": 3.77}, "agreement": "They agree on its sign, and span 0.35 eV (9% of ωB97M-V's).", "of_which_eV": {"zero-point": -0.06, "spin–orbit": 0.07}}, {"dissociative ionisation": "e⁻ + PtOF → PtO⁺ + F + 2 e⁻", "eV": {"ωB97M-V": 13.66, "PBE0-D3(BJ)": 13.69, "r²SCAN-D4": 13.97, "B2GP-PLYP-D3(BJ)": 13.8, "CCSD(T)": 13.7}, "agreement": "They agree on its sign, and span 0.31 eV (2% of ωB97M-V's).", "of_which_eV": {"zero-point": -0.07, "spin–orbit": 0.14}, "dissociation_energy_of_PtOF⁺_into_these_in_ωB97M-V_eV": 2.66}, {"dissociative ionisation": "e⁻ + PtOF → PtO + F⁺ + 2 e⁻", "eV": {"ωB97M-V": 21.46, "PBE0-D3(BJ)": 21.33, "r²SCAN-D4": 21.43, "B2GP-PLYP-D3(BJ)": 21.05, "CCSD(T)": 21.09}, "agreement": "They agree on its sign, and span 0.41 eV (2% of ωB97M-V's).", "of_which_eV": {"zero-point": -0.06, "spin–orbit": 0.08}, "dissociation_energy_of_PtOF⁺_into_these_in_ωB97M-V_eV": 10.46}, {"dissociative attachment": "e⁻ + PtOF → PtO⁻ + F", "eV": {"ωB97M-V": 1.93, "PBE0-D3(BJ)": 1.82, "r²SCAN-D4": 1.83, "B2GP-PLYP-D3(BJ)": 1.64, "CCSD(T)": 1.57}, "agreement": "They agree on its sign, and span 0.36 eV (19% of ωB97M-V's).", "of_which_eV": {"zero-point": -0.07, "spin–orbit": -0.16}, "dissociation_energy_of_PtOF⁻_into_these_in_ωB97M-V_eV": 5.41}, {"dissociative attachment": "e⁻ + PtOF → PtO + F⁻", "eV": {"ωB97M-V": 0.7, "PBE0-D3(BJ)": 0.68, "r²SCAN-D4": 0.62, "B2GP-PLYP-D3(BJ)": 0.33, "CCSD(T)": 0.42}, "agreement": "They agree on its sign, and span 0.37 eV (53% of ωB97M-V's).", "of_which_eV": {"zero-point": -0.06, "spin–orbit": 0.08}, "dissociation_energy_of_PtOF⁻_into_these_in_ωB97M-V_eV": 4.18}, {"ion pair": "e⁻ + PtOF → PtO⁺ + F⁻ + e⁻", "eV": {"ωB97M-V": 10.33, "PBE0-D3(BJ)": 10.47, "r²SCAN-D4": 10.69, "B2GP-PLYP-D3(BJ)": 10.45, "CCSD(T)": 10.35}, "agreement": "They agree on its sign, and span 0.36 eV (3% of ωB97M-V's).", "of_which_eV": {"zero-point": -0.07, "spin–orbit": 0.14}}]}], "notes": ["In ωB97M-V the lowest dissociative ionisation here is e⁻ + PtOF → PtO⁺ + F + 2 e⁻, at 13.66 eV. It's the lowest in the other methods too.", "In ωB97M-V the lowest dissociative attachment here is e⁻ + PtOF → PtO + F⁻, at 0.70 eV. It's the lowest in the other methods too."]}, "structures": [{"species": "PtOF", "spin": "quartet", "⟨S²⟩_in_ωB97M-V": 3.77, "spins_relaxed": ["doublet", "quartet"], "electronic_energies_of_other_low_spins_over_this_one_eV": {"doublet": {"ωB97M-V": 0.08, "PBE0-D3(BJ)": 0.05, "r²SCAN-D4": -0.22, "B2GP-PLYP-D3(BJ)": 0.33, "note": "This is a mixture of spins (⟨S²⟩ is 0.99 in ωB97M-V), so the pure doublet's gap may differ much."}}, "starts_relaxed": {"by the learned potential": 18, "by DFT": 10}, "in_ωB97X-D3(BJ)": {"parts": [{"part": "Pt", "count": 1, "Hirshfeld_charge_e": 0.59, "Hirshfeld_spin": 1.79}, {"part": "O", "count": 1, "distances_Å": {"Pt–O": 1.743}, "Hirshfeld_charge_e": -0.24, "Hirshfeld_spin": 1.08}, {"part": "F", "count": 1, "distances_Å": {"Pt–F": 1.902}, "Hirshfeld_charge_e": -0.34, "Hirshfeld_spin": 0.13}], "angles_degrees": {"F–Pt–O": [180]}, "zero_point_energy_eV": 0.116, "harmonic_wavenumbers_cm⁻¹": "178 179 636 881", "atoms_Å": "Pt 0.000 0.000 0.000; O -0.962 -1.408 -0.363; F 1.049 1.536 0.399"}}, {"species": "PtOF⁺", "spin": "triplet", "⟨S²⟩_in_ωB97M-V": 2.05, "spins_relaxed": ["singlet", "triplet", "quintet", "septet"], "electronic_energies_of_other_low_spins_over_this_one_eV": {"singlet": {"ωB97M-V": 0.17, "PBE0-D3(BJ)": 0.14, "r²SCAN-D4": 0.09, "B2GP-PLYP-D3(BJ)": 0.32, "note": "This is a mixture of spins (⟨S²⟩ is 1.08 in ωB97M-V), so the pure singlet's gap may differ much. It's probably about twice as large."}}, "starts_relaxed": {"by the learned potential": 72, "by DFT": 22}, "in_ωB97X-D3(BJ)": {"parts": [{"part": "Pt", "count": 1, "Hirshfeld_charge_e": 1.09, "Hirshfeld_spin": 1.13}, {"part": "O", "count": 1, "distances_Å": {"Pt–O": 1.673}, "Hirshfeld_charge_e": 0.03, "Hirshfeld_spin": 0.87}, {"part": "F", "count": 1, "distances_Å": {"Pt–F": 1.813}, "Hirshfeld_charge_e": -0.12, "Hirshfeld_spin": 0.0}], "angles_degrees": {"F–Pt–O": [145]}, "zero_point_energy_eV": 0.111, "harmonic_wavenumbers_cm⁻¹": "105 729 954", "atoms_Å": "Pt 0.000 0.000 0.000; O -0.881 -1.121 -0.874; F 0.901 1.571 -0.096"}}, {"species": "PtOF⁻", "spin": "triplet", "⟨S²⟩_in_ωB97M-V": 2.02, "spins_relaxed": ["singlet", "triplet"], "electronic_energies_of_other_low_spins_over_this_one_eV": {"singlet": {"ωB97M-V": 0.35, "PBE0-D3(BJ)": 0.32, "r²SCAN-D4": 0.31, "B2GP-PLYP-D3(BJ)": 0.3, "note": "This is a mixture of spins (⟨S²⟩ is 1.01 in ωB97M-V), so the pure singlet's gap may differ much. It's probably about twice as large."}}, "starts_relaxed": {"by the learned potential": 40, "by DFT": 14}, "in_ωB97X-D3(BJ)": {"parts": [{"part": "Pt", "count": 1, "Hirshfeld_charge_e": -0.1, "Hirshfeld_spin": 1.09}, {"part": "O", "count": 1, "distances_Å": {"Pt–O": 1.761}, "Hirshfeld_charge_e": -0.46, "Hirshfeld_spin": 0.81}, {"part": "F", "count": 1, "distances_Å": {"Pt–F": 1.954}, "Hirshfeld_charge_e": -0.44, "Hirshfeld_spin": 0.1}], "angles_degrees": {"F–Pt–O": [180]}, "zero_point_energy_eV": 0.112, "harmonic_wavenumbers_cm⁻¹": "190 191 538 889", "atoms_Å": "Pt 0.000 0.000 0.000; O -0.990 -1.416 -0.340; F 1.099 1.571 0.379"}}], "notes_on_the_results": {"doubts": ["ωB97M-V is 0.37 eV from CCSD(T) for e⁻ + PtOF → PtO + F⁺ + 2 e⁻ (and over 0.35 eV for 2 more thresholds), so the main value is unsure.", "The methods disagree on the spin of PtOF: the doublet is lower in r²SCAN-D4, by up to 0.22 eV. The relaxed PtOF is taken as the quartet in every method.", "In the reference determinant of CCSD(T), PtOF⁺ is a mixture of spins (⟨S²⟩ is 2.18, against 2.00 for a pure triplet), which makes CCSD(T) and B2GP-PLYP-D3(BJ) less sure.", "The singlet of PtF⁺ lies too close to its triplet to be sure of its spin.", "In ωB97M-V, PtOF⁺ at the neutral's structure is a mixture of spins (⟨S²⟩ is 2.33, against 2.00 for a pure triplet), and no energy is corrected for that."]}, "run_times": ["search over shapes, conformers and spins, with the learned potential OrbMol-v2, 2 runs (2 to 3 atoms): 13 to 15 s each on 4 vCPUs (AMD EPYC).", "ωB97X-D3(BJ) relaxations of a neutral species, with its vibrations, and its single points in four functionals and with spin–orbit coupling, and its ions at that structure, its Hartree–Fock orbitals and its dipole in small fields, in PySCF, 5 runs (1 to 3 atoms): 14 to 441 s each on 4 vCPUs (AMD EPYC).", "CCSD(T) in a quadruple-zeta basis, in PySCF, 12 runs (2 to 3 atoms): 75 to 402 s each on 8 vCPUs (AMD EPYC).", "search over the ions' shapes, conformers and spins, with the learned potential OrbMol-v2 (3 atoms): 26 s on 4 vCPUs (AMD EPYC).", "ωB97X-D3(BJ) relaxations of a cation, with its vibrations, and its single points in four functionals and with spin–orbit coupling, in PySCF, 5 runs (1 to 3 atoms): 7 to 729 s each on 4 vCPUs (AMD EPYC).", "ωB97X-D3(BJ) relaxations of an anion, with its vibrations, and its single points in four functionals and with spin–orbit coupling, in PySCF, 5 runs (1 to 3 atoms): 10 to 553 s each on 4 vCPUs (AMD EPYC).", "CCSD(T) in a quadruple-zeta basis, in PySCF, 6 runs (1 atoms): 5 to 10 s each on 4 vCPUs (AMD EPYC)."]}